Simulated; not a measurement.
{"formula": "Zr2NiAl3", "space_group": "P6_3/mmc", "property": "orbital make-up of the electronic states", "method": {"name": "r²SCAN, with Löwdin's projections of the states", "program": "our DFT code", "known_error": "In our tests on 61 crystals, our DFT code and VASP agreed within 0.05 eV on a centre and 1 point on a share nine times in ten, but another choice of orbitals often changes a share by 10 to 60% of itself, and typically moves a centre by 0.1 eV, or by 0.3 for an early metal's d and 0.7 for a metal's p."}, "notes": ["Our DFT code projects the states on free atoms' orbitals, made orthogonal by Löwdin's method, and our own script averages over energy, so counts and shares are approximate.", "A shell's centre is the mean energy of the middle 80% of its filled states, over all its element's atoms, and its marks are the means around their 10% and 90% points. Its count includes its share of the bonds, so a formally empty shell has one too.", "Energies are from the Fermi level, and states are counted down to −12 eV, or −17 for Zr 4d and Al 3p. A shell may have gaps between its marks, so its centre is a mean and needn't be a level. Weight in a distant band can pull a mark far out, and the centre too.", "Densities of states are of both spins, and are converged to about 5%, except beside narrow peaks and in dips. Those at the Fermi level are averaged over about 0.1 eV, so beside a steep edge they take in its tail.", "The rest of the states lies in shells that aren't named, such as most elements' outer s, or in no orbital, as between the atoms. Most metals' empty p shells aren't projected on, so their neighbours' counts and shares take in part of that weight.", "The remaining notes are on the crystal's structure and ground state.", "r²SCAN can give a metal moments that are too large, or that the real one lacks, and can choose the wrong order."], "values": {"filled_shells": {"Zr 4d": {"electrons_per_atom": 3.1, "centre_eV": -1.72, "lower_mark_eV": -4.7, "upper_mark_eV": -0.3}, "Ni 3d": {"electrons_per_atom": 8.8, "centre_eV": -1.99, "lower_mark_eV": -3.0, "upper_mark_eV": -0.9}, "Al 3p": {"electrons_per_atom": 2.4, "centre_eV": -3.21, "lower_mark_eV": -7.0, "upper_mark_eV": -0.8}}, "states_at_the_fermi_level_per_eV_per_atom": 0.6, "mean_states_per_eV_per_atom_in_ranges_from_the_fermi_level": {"−1.5 to 0 eV": 0.81, "−0.3 to 0 eV": 0.73, "0 to 0.3 eV": 0.6, "0 to 1.5 eV": 0.44}, "shares_at_the_fermi_level_percent": {"Zr 4d": 58, "Ni 3d": 18, "Al 3p": 15, "the rest": 9}, "states_at_the_fermi_level_per_eV_per_atom_of_its_element": {"Zr 4d": 1.05, "Ni 3d": 0.64, "Al 3p": 0.18}}, "structure": {"cell": {"a": 5.287, "c": 8.205}, "sites": [["Zr", "4f", "1/3", "2/3", 0.0656], ["Ni", "2a", 0, 0, 0], ["Al", "6h", 0.8339, 0.6678, 0.25]], "relaxed_in": "r²SCAN", "starting_structure": "a calculated one from the Alexandria database"}, "ground_state": {"method": "r²SCAN", "program": "our DFT code", "energy_above_hull_meV_per_atom": 9, "magnetic_order": "ferromagnetic"}, "notes_on_the_results": {"notes": ["Within 1.5 eV of the Fermi level the density of states, per eV and atom and averaged over about 0.1 eV, is highest (1.04) at −1.40 eV. Within 1.5 eV of the Fermi level it is lowest (0.27) at +1.35 eV."]}, "run_times": {"this_property": ["Our DFT code, r²SCAN single point with density of states, 2 runs (12 atoms, 320 k-points, 1,568-point k-mesh for the density of states, spin-polarised): 25 to 53 s each on 16 vCPUs (AMD EPYC)."]}}